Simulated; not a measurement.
{"formula": "Ba2In2O5", "space_group": "Ima2", "property": "barrier to an ion's migration", "of": {"ion": "Ba", "charge": 2, "mechanism": "vacancy", "path": "the easiest"}, "method": {"name": "HSE06 in a supercell, on paths from nudged elastic bands in the learned potential PET-MAD", "program": "The DFT code, with UPET 0.3.1 and ASE 3.30 for the paths", "known_error": "In our tests on 21 barriers of charged defects in insulators, nearly all of them vacancies, HSE06 missed the measured one by 0.16 eV on average and was too low in 17, where r²SCAN missed by 0.13 eV."}, "notes": ["The barrier is the least energy, above the lowest form of one isolated vacancy, at which the hops that were found join into an endless path. The energy to make the vacancy, its binding to other defects, and zero-point motion are left out.", "The supercell has 72 atoms and repeats every 8.6 Å, with the crystal's lattice held. The vacancy is made by removing Ba²⁺, against a uniform background charge, so no polaron goes with it. The lattice is r²SCAN's, and HSE06's own could give another barrier. The potential has no notion of charge, so its own energies may be those of another charge.", "The potential's own figures and the size corrections come from structures that the learned potential PET-MAD relaxed and DFT didn't. The potential was trained on r²SCAN, and has no notion of charge.", "Each energy has its own size correction, for the strain between the defect and its periodic copies, which the potential finds in a cell of 288 atoms. By a sum over point charges, the charge's interaction with its copies makes the barrier too high by about 2.8 eV divided by the static permittivity, which wasn't calculated.", "HSE06 samples the supercell's whole zone with one special k-point.", "The search follows a limited number of forms and hops, and can miss a lower path.", "Fixed settings of the search for hops, unless a run says otherwise: BFGS relaxes the defect's forms to 0.015 eV/Å or for 150 steps, whichever comes first. Each hop is first relaxed halfway along, in up to 5 of the roomiest ways past the atoms in between. Only hops that may bear on a barrier, and a few more, get a band, by one of those ways. Another way gets one only if its middle lies below that band's top, so a lower way can be missed. A band starts with 5 to 9 images between its ends, and has springs of 1 eV/Å² and the improved tangent. FIRE moves it to 0.3 eV/Å or for 25 steps, and then, with its top image climbing and looser limits for the others, to 0.04 eV/Å or for 80 steps. A band that passes a resting place is split there. A top image that hasn't settled is then moved on its own, by BFGS. A hop is given up if its ends relax to other places, if over 0.12 eV/Å is left on its top image, or if an atom jumps over 2.2 Å between images. In a larger cell BFGS relaxes each form and saddle to 0.01 eV/Å or for 110 steps, with a saddle kept from moving along its unstable mode, or along its band if none is found. It counts as lost there if its fastest atom's distance to one of its 4 nearest neighbours changes by over 0.3 Å. Any band still running 120 minutes into the search is stopped, and so is any relaxation at 180 minutes.", "Fixed settings of the denser bands in PET-MAD: up to 12 hops that still have no saddle, and may decide the easiest path or the barrier that was asked for, get such bands from two starts, and keep the lower. Those have 7 to 35 images between their ends, whatever number the run has set, and springs of 5 eV/Å². FIRE moves them whole for up to 250 steps, and only then do their top images climb, by BFGS. They are given up 220 minutes into the search, and in this potential the search's other two limits on time are 180 minutes longer than usual.", "Fixed settings of DFT's correction of a hop: it takes up to 10 quasi-Newton steps, which start from the potential's force constants and move no atom over 0.2 Å. They end once the next is predicted to change the energy by under 0.02 eV, or 0.06 after the last that is allowed, and that change is added. A saddle whose first forces reach 0.15 eV/Å (rms) is also tested by a step off it, if any step is left. HSE06 takes its own such steps after the semilocal functional's, from that one's geometry and force constants wherever it has settled the cell.", "The remaining notes are on the crystal's structure and ground state.", "The gap of an oxide of Zn, Cd, In or tetravalent Sn in r²SCAN is often half the real one."], "caution": "The crystal's structure or ground state is in some doubt; see the notes after the results.", "values": {"barrier_eV": 1.58, "path_crosses_the_crystal": "along c", "hops_calculated_in_DFT": [{"between": "two Ba sites", "length_Å": 4.15, "direction": "along ⟨011⟩", "saddle_above_the_lowest_form_eV": 1.58}], "neighbours_of_the_moving_ion": {"at_the_limiting_saddle": "3 O at 2.47 Å, 1 more O at 3.03 Å and 4 In at 3.24 to 3.51 Å", "nearest_other_atom_there": "O at 3.63 Å", "nearest_O_there_had_they_not_moved": "1.87 to 2.37 Å", "nearest_O_when_it_is_on_its_lattice_site": "7 at 2.65 to 2.89 Å"}, "size_correction_in_the_barrier_eV": -0.25, "by_the_learned_potential_alone": {"barrier_eV": 1.71, "energies_along_the_limiting_hop_without_size_correction_eV": [0.0, 0.32, 0.92, 1.57, 1.96, 1.63, 0.99, 0.29, 0.01], "limiting_hop_bows_by_Å": 0.6}}, "structure": {"cell": {"a": 16.709, "b": 6.135, "c": 5.983}, "sites": [["Ba", "8c", 0.1089, 0.0153, 0], ["In", "4a", 0, 0, 0.4952], ["In", "4b", 0.25, 0.5633, 0.0263], ["O", "4b", 0.25, 0.6332, 0.3687], ["O", "8c", 0.0081, 0.7459, 0.2488], ["O", "8c", 0.1371, 0.0537, 0.4742]], "relaxed_in": "r²SCAN", "starting_structure": "a calculated one from the Materials Project"}, "ground_state": {"method": "r²SCAN", "program": "dft", "energy_above_hull_meV_per_atom": 1, "magnetic_order": "none"}, "notes_on_the_results": {"notes": ["For comparison, r²SCAN by the DFT code puts the limiting saddle 1.74 eV above the same form of the vacancy, with the same correction for the cell's size, where HSE06 has 1.58.", "On the vacancy as r²SCAN had relaxed it, HSE06 found forces of 0.11 eV/Å (rms), and took 1 step, which moved atoms by up to 0.03 Å. On the saddle as r²SCAN had relaxed it, HSE06 found forces of 0.10 eV/Å (rms), and took 1 step, which moved atoms by up to 0.09 Å.", "Of 7 candidate hops, the potential has a finished band for 6. The search dropped 1 of the 7 beforehand, for lying over about 5 eV halfway or for sliding to another resting place. With no correction for the cell's size, it has the limiting hop's top at 1.96 eV. The lowest hops that this calculation left to the potential are one of 4.71 Å along a, with its top at 2.44 eV; one of 4.42 Å along ⟨011⟩, at 2.86 eV; one of 3.65 Å along a, at 2.89 eV.", "HSE06's barrier was sought only for the easiest path. In the semilocal functional, the easiest path takes 1.74 eV, and joining hops into one network in all three directions takes 2.48 eV, by a calculation that rests partly on structures which only the potential relaxed.", "In the supercell the potential has 1.96 eV for the saddle that limits its own easiest path, and on the same structures, with no atom moved, a second potential, PET-OMat, has 1.91 eV.", "The remaining notes are on the crystal's structure and ground state.", "Learned potentials relaxed some other structures of this formula and put them higher, and DFT didn't calculate them, so one may still be lower."]}, "run_times": {"this_property": ["HSE06 single point, 5 runs: from 33 s (18 atoms, 32 k-points) to 62 s (71 atoms, 1 k-point, charged cell) on 16 vCPUs (AMD EPYC), summing to 4.5 min.", "r²SCAN single point, 5 runs: from 12 s (18 atoms, 32 k-points) to 25 s (71 atoms, 1 k-point, charged cell) on 4 vCPUs (AMD EPYC), summing to 1.8 min.", "The learned potential PET-MAD, relaxations and nudged elastic bands for a vacancy's hops, then single points of the smaller cell in PET-OMat (71 atoms, at least 6 paths, minima and saddles relaxed again with 287 atoms): 26 min on 16 vCPUs (Intel Xeon).", "The learned potential PET-MAD, finite-difference Hessian to precondition DFT's steps, 2 runs (71 atoms): 62 to 63 s each on 4 vCPUs (Intel Xeon).", "r²SCAN single point, 2 runs (71 atoms, 1 k-point, charged cell): 23 to 25 s each on 4 vCPUs (AMD EPYC).", "Together these used 8.4 vCPU-hours."]}}